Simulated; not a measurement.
{"formula": "BaZnP2O7", "space_group": "P-1", "property": "the electronic and static permittivities, Born charges and optical vibrations at Γ", "method": {"name": "the dielectric response, starting from the crystal as relaxed in HSEsol", "program": "our DFT code", "run_in": "HSEsol", "as_run": ["Our DFT code calculated the response to a field and the vibrations at Γ by perturbation theory in HSEsol, for the relaxed crystal. The force constants come from a coarser k-mesh than usual, and are corrected by the change that r²SCAN shows between the two."], "by_quantity": ["birefringence: HSEsol, of the electrons alone, at long wavelengths; in size", "refractive index: HSEsol, of the electrons alone, at long wavelengths"], "in_general": "Perturbation theory gives the electronic permittivity and, except in most magnets, the Born charges. Where it can't take the ground state's functional, another stands in. Harmonic vibrations give the ions' part. Against measurements, r²SCAN's electronic permittivity was typically 5% off (HSE06's 2%), at worst 31% high or 66% low, and the top frequency 3%. Across 120 crystals, r²SCAN's static permittivity was typically 4% off below 20, and 21% above. Our DFT code gives the electrons' response and force constants. A repeat uses VASP. Our own scripts take slopes where runs give only forces or Berry phases, impose symmetry and sum rules, find the modes, and apply Gonze and Lee's formulas."}, "notes": ["Our DFT code calculated the response to a field and the vibrations at Γ by perturbation theory in HSEsol, for the relaxed crystal. The force constants come from a coarser k-mesh than usual, and are corrected by the change that r²SCAN shows between the two."], "structure": {"cell": {"a": 5.272, "b": 7.342, "c": 7.522, "alpha": 102.58, "beta": 92.73, "gamma": 94.27}, "sites": [["Ba", "2i", 0.1982, 0.2784, 0.4333], ["Zn", "2i", 0.1978, 0.1116, 0.8951], ["P", "2i", 0.3009, 0.768, 0.2856], ["P", "2i", 0.2943, 0.6898, 0.8986], ["O", "2i", 0.0736, 0.8864, 0.2977], ["O", "2i", 0.1113, 0.8457, 0.9062], ["O", "2i", 0.2103, 0.5241, 0.7509], ["O", "2i", 0.271, 0.6283, 0.0889], ["O", "2i", 0.2976, 0.6509, 0.4261], ["O", "2i", 0.4312, 0.2313, 0.1051], ["O", "2i", 0.4488, 0.1128, 0.7031]], "relaxed_in": "HSEsol", "starting_structure": "a measured one from the Crystallography Open Database"}, "values": {"electronic_permittivity": 2.78, "static_permittivity": 8.7, "refractive_index": 1.669, "birefringence": 0.048, "lowest_optical_vibration_at_Γ_in_cm⁻¹": 58, "highest_vibration_at_Γ_without_the_longitudinal_shift_in_cm⁻¹": 1249, "highest_vibration_at_Γ_with_the_longitudinal_shift_in_cm⁻¹": 1290}, "notes_on_the_results": {"notes": ["Electronic permittivity ε∞, with the ions held: principal values of 2.70, 2.80 and 2.85, with a mean of 2.78. Well below the gap and above the vibrations, the mean gives a refractive index of 1.669, and the birefringence is 0.048.", "Born charges in e, as means over directions, with their range over an element's sites: Ba +2.79, Zn +2.27, P +3.45 to +3.50, O −1.81 to −1.65.", "Static permittivity, with the ions free and the cell held: principal values of 6.94, 8.77 and 10.3, with a mean of 8.66. Of the 5.88 that the ions add to the mean, 1.03 comes from the vibration at 143 cm⁻¹ (kinetic energy 40% Ba, 39% O and 14% P), 0.87 from that at 74 cm⁻¹ (48% Ba, 25% O and 20% Zn) and 0.79 from that at 117 cm⁻¹ (66% O, 14% P and 12% Zn). The polar vibrations' mean frequency, weighted by what each adds and taken over inverse squares, is 125 cm⁻¹.", "Optical vibrations at Γ, without the longitudinal shift, run from 58 to 1249 cm⁻¹, and number 63. The lowest one's kinetic energy is 42% Ba, 26% Zn and 23% O, and the highest one's 57% O and 43% P. With the field that a long polar wave brings, the highest frequency in any direction is 1290 cm⁻¹."]}, "run_times": {"this_calculation": ["Our DFT code, HSEsol DFPT Γ-point phonons with their ground state (22 atoms, 18 k-points): 40 min on 16 vCPUs (AMD EPYC).", "Our DFT code, r²SCAN DFPT Γ-point phonons with their ground state, 2 runs (22 atoms): 32 s (18 k-points) and 41 s (36 k-points) on 16 vCPUs.", "Our DFT code, HSEsol single point (22 atoms, 12 k-points): 38 s on 16 vCPUs (AMD EPYC).", "Our DFT code, HSEsol DFPT permittivity and Born charges with their ground state (22 atoms, 12 k-points): 8.5 min on 16 vCPUs (AMD EPYC).", "Together these used 13 vCPU-hours."]}}